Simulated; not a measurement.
{"formula": "Sr2CaMoO6", "space_group": "P2_1/c", "property": "infrared spectrum", "method": {"name": "r²SCAN, from the harmonic vibrations at Γ and the Born charges", "program": "dft", "known_error": "In our tests of r²SCAN on 200 measured infrared and Raman lines of 41 crystals, half of the frequencies were within 1.6% and nine in ten within 7%, soft ones worst, but no intensity was compared with a measurement."}, "notes": ["By symmetry, the optical modes are 12Ag + 12Bg, seen in Raman spectra alone; and 17Au + 16Bu, seen in infrared spectra alone.", "The lines are at their harmonic, transverse frequencies. Stability away from Γ wasn't calculated. Intensities are areas, averaged over directions and for a mole of the formula as it's written. A relative one has the largest as 100, and is null where symmetry forbids the line. Brackets give the direction of the field that is absorbed. Only the main shares of the kinetic energy are given. A line with no motion named may still stretch bonds.", "The remaining notes are on the crystal's structure and ground state.", "The gap in r²SCAN is typically 20 to 30% too narrow, by our tests."], "caution": "Some of these results are doubtful; see the notes after them.", "structure": {"cell": {"a": 5.749, "b": 5.871, "c": 9.979, "beta": 124.98}, "sites": [["Sr", "4e", 0.2583, 0.044, 0.7486], ["Ca", "2a", 0, 0, 0], ["Mo", "2d", 0.5, 0, 0.5], ["O", "4e", 0.191, 0.0268, 0.2733], ["O", "4e", 0.2714, 0.687, 0.04], ["O", "4e", 0.3644, 0.2322, 0.0475]], "relaxed_in": "r²SCAN", "starting_structure": "a measured one from the Crystallography Open Database"}, "values": {"infrared_active_lines": 33, "strongest_line_cm-1": 551, "its_intensity_km_per_mol": 1510, "total_intensity_km_per_mol": 11453, "highest_polar_longitudinal_frequency_cm-1": 732, "lines": [{"frequency_cm-1": 85, "symmetry": "Au (∥ b)", "relative_intensity": 0, "raman_active": false, "kinetic_energy": "Sr 64%, Mo 18%, O 16%"}, {"frequency_cm-1": 95, "symmetry": "Bu (⊥ b)", "relative_intensity": 1, "raman_active": false, "kinetic_energy": "Sr 82%"}, {"frequency_cm-1": 97, "symmetry": "Au (∥ b)", "relative_intensity": 1, "raman_active": false, "kinetic_energy": "Sr 83%"}, {"frequency_cm-1": 106, "symmetry": "Ag", "relative_intensity": null, "raman_active": true, "kinetic_energy": "Sr 86%"}, {"frequency_cm-1": 111, "symmetry": "Ag", "relative_intensity": null, "raman_active": true, "kinetic_energy": "Sr 55%, O 45%"}, {"frequency_cm-1": 111, "symmetry": "Bg", "relative_intensity": null, "raman_active": true, "kinetic_energy": "Sr 88%"}, {"frequency_cm-1": 115, "symmetry": "Bu (⊥ b)", "relative_intensity": 19, "raman_active": false, "kinetic_energy": "O 49%, Mo 25%, Sr 19%", "motion": "shifts MoO₆ groups"}, {"frequency_cm-1": 125, "symmetry": "Ag", "relative_intensity": null, "raman_active": true, "kinetic_energy": "Sr 92%"}, {"frequency_cm-1": 134, "symmetry": "Au (∥ b)", "relative_intensity": 0, "raman_active": false, "kinetic_energy": "O 31%, Sr 28%, Mo 26%"}, {"frequency_cm-1": 138, "symmetry": "Bg", "relative_intensity": null, "raman_active": true, "kinetic_energy": "Sr 89%"}, {"frequency_cm-1": 143, "symmetry": "Bu (⊥ b)", "relative_intensity": 11, "raman_active": false, "kinetic_energy": "Sr 36%, Mo 30%, Ca 17%"}, {"frequency_cm-1": 147, "symmetry": "Au (∥ b)", "relative_intensity": 3, "raman_active": false, "kinetic_energy": "Mo 49%, O 27%, Ca 15%", "motion": "shifts MoO₆ groups"}, {"frequency_cm-1": 151, "symmetry": "Bg", "relative_intensity": null, "raman_active": true, "kinetic_energy": "Sr 79%, O 21%"}, {"frequency_cm-1": 152, "symmetry": "Bu (⊥ b)", "relative_intensity": 21, "raman_active": false, "kinetic_energy": "Sr 46%, O 34%"}, {"frequency_cm-1": 157, "symmetry": "Bg", "relative_intensity": null, "raman_active": true, "kinetic_energy": "O 88%", "motion": "turns MoO₆ groups"}, {"frequency_cm-1": 159, "symmetry": "Au (∥ b)", "relative_intensity": 23, "raman_active": false, "kinetic_energy": "Sr 50%, O 25%, Mo 19%"}, {"frequency_cm-1": 175, "symmetry": "Bg", "relative_intensity": null, "raman_active": true, "kinetic_energy": "O 85%", "motion": "turns MoO₆ groups"}, {"frequency_cm-1": 178, "symmetry": "Ag", "relative_intensity": null, "raman_active": true, "kinetic_energy": "Sr 53%, O 47%"}, {"frequency_cm-1": 203, "symmetry": "Au (∥ b)", "relative_intensity": 17, "raman_active": false, "kinetic_energy": "O 62%, Ca 30%", "motion": "bends MoO₆ groups"}, {"frequency_cm-1": 208, "symmetry": "Ag", "relative_intensity": null, "raman_active": true, "kinetic_energy": "O 92%", "motion": "turns MoO₆ groups"}, {"frequency_cm-1": 217, "symmetry": "Au (∥ b)", "relative_intensity": 8, "raman_active": false, "kinetic_energy": "O 50%, Ca 37%"}, {"frequency_cm-1": 225, "symmetry": "Bu (⊥ b)", "relative_intensity": 22, "raman_active": false, "kinetic_energy": "O 68%, Ca 26%", "motion": "bends MoO₆ groups"}, {"frequency_cm-1": 233, "symmetry": "Bu (⊥ b)", "relative_intensity": 23, "raman_active": false, "kinetic_energy": "Ca 45%, O 44%"}, {"frequency_cm-1": 234, "symmetry": "Au (∥ b)", "relative_intensity": 4, "raman_active": false, "kinetic_energy": "O 85%", "motion": "bends MoO₆ groups"}, {"frequency_cm-1": 250, "symmetry": "Bu (⊥ b)", "relative_intensity": 46, "raman_active": false, "kinetic_energy": "Ca 50%, O 35%"}, {"frequency_cm-1": 252, "symmetry": "Bg", "relative_intensity": null, "raman_active": true, "kinetic_energy": "O 86%", "motion": "turns MoO₆ groups"}, {"frequency_cm-1": 254, "symmetry": "Ag", "relative_intensity": null, "raman_active": true, "kinetic_energy": "O 95%", "motion": "turns MoO₆ groups"}, {"frequency_cm-1": 262, "symmetry": "Au (∥ b)", "relative_intensity": 0, "raman_active": false, "kinetic_energy": "Ca 49%, O 44%"}, {"frequency_cm-1": 266, "symmetry": "Bu (⊥ b)", "relative_intensity": 10, "raman_active": false, "kinetic_energy": "O 63%, Ca 18%", "motion": "bends MoO₆ groups"}, {"frequency_cm-1": 272, "symmetry": "Bu (⊥ b)", "relative_intensity": 36, "raman_active": false, "kinetic_energy": "O 57%, Ca 29%", "motion": "bends MoO₆ groups"}, {"frequency_cm-1": 278, "symmetry": "Au (∥ b)", "relative_intensity": 22, "raman_active": false, "kinetic_energy": "Ca 54%, O 32%"}, {"frequency_cm-1": 298, "symmetry": "Au (∥ b)", "relative_intensity": 35, "raman_active": false, "kinetic_energy": "O 73%, Ca 19%", "motion": "bends MoO₆ groups"}, {"frequency_cm-1": 326, "symmetry": "Bu (⊥ b)", "relative_intensity": 9, "raman_active": false, "kinetic_energy": "O 74%, Ca 23%", "motion": "bends MoO₆ groups"}, {"frequency_cm-1": 338, "symmetry": "Au (∥ b)", "relative_intensity": 38, "raman_active": false, "kinetic_energy": "Mo 48%, O 29%, Ca 23%", "motion": "bends MoO₆ groups"}, {"frequency_cm-1": 352, "symmetry": "Bu (⊥ b)", "relative_intensity": 44, "raman_active": false, "kinetic_energy": "Mo 42%, O 33%, Ca 25%"}, {"frequency_cm-1": 357, "symmetry": "Bu (⊥ b)", "relative_intensity": 62, "raman_active": false, "kinetic_energy": "Mo 39%, O 38%, Ca 21%", "motion": "bends MoO₆ groups"}, {"frequency_cm-1": 390, "symmetry": "Ag", "relative_intensity": null, "raman_active": true, "kinetic_energy": "O 100%", "motion": "bends MoO₆ groups"}, {"frequency_cm-1": 395, "symmetry": "Bu (⊥ b)", "relative_intensity": 3, "raman_active": false, "kinetic_energy": "O 56%, Mo 27%", "motion": "bends MoO₆ groups"}, {"frequency_cm-1": 400, "symmetry": "Au (∥ b)", "relative_intensity": 0, "raman_active": false, "kinetic_energy": "O 53%, Mo 28%, Ca 16%", "motion": "bends MoO₆ groups"}, {"frequency_cm-1": 407, "symmetry": "Bg", "relative_intensity": null, "raman_active": true, "kinetic_energy": "O 99%", "motion": "bends MoO₆ groups"}, {"frequency_cm-1": 433, "symmetry": "Bg", "relative_intensity": null, "raman_active": true, "kinetic_energy": "O 100%", "motion": "bends MoO₆ groups"}, {"frequency_cm-1": 436, "symmetry": "Ag", "relative_intensity": null, "raman_active": true, "kinetic_energy": "O 100%", "motion": "bends MoO₆ groups"}, {"frequency_cm-1": 440, "symmetry": "Ag", "relative_intensity": null, "raman_active": true, "kinetic_energy": "O 100%", "motion": "bends MoO₆ groups"}, {"frequency_cm-1": 446, "symmetry": "Au (∥ b)", "relative_intensity": 0, "raman_active": false, "kinetic_energy": "O 77%", "motion": "bends MoO₆ groups"}, {"frequency_cm-1": 461, "symmetry": "Bg", "relative_intensity": null, "raman_active": true, "kinetic_energy": "O 100%", "motion": "bends MoO₆ groups"}, {"frequency_cm-1": 532, "symmetry": "Bu (⊥ b)", "relative_intensity": 24, "raman_active": false, "kinetic_energy": "O 93%", "motion": "stretches Mo–O antisymmetrically"}, {"frequency_cm-1": 537, "symmetry": "Au (∥ b)", "relative_intensity": 94, "raman_active": false, "kinetic_energy": "O 94%", "motion": "stretches Mo–O antisymmetrically"}, {"frequency_cm-1": 537, "symmetry": "Ag", "relative_intensity": null, "raman_active": true, "kinetic_energy": "O 100%", "motion": "stretches Mo–O antisymmetrically"}, {"frequency_cm-1": 548, "symmetry": "Bg", "relative_intensity": null, "raman_active": true, "kinetic_energy": "O 100%", "motion": "stretches Mo–O antisymmetrically"}, {"frequency_cm-1": 551, "symmetry": "Bu (⊥ b)", "relative_intensity": 100, "raman_active": false, "kinetic_energy": "O 95%", "motion": "stretches Mo–O antisymmetrically"}, {"frequency_cm-1": 552, "symmetry": "Ag", "relative_intensity": null, "raman_active": true, "kinetic_energy": "O 100%", "motion": "stretches Mo–O antisymmetrically"}, {"frequency_cm-1": 556, "symmetry": "Au (∥ b)", "relative_intensity": 8, "raman_active": false, "kinetic_energy": "O 92%", "motion": "stretches Mo–O antisymmetrically"}, {"frequency_cm-1": 560, "symmetry": "Bu (⊥ b)", "relative_intensity": 73, "raman_active": false, "kinetic_energy": "O 93%", "motion": "stretches Mo–O antisymmetrically"}, {"frequency_cm-1": 598, "symmetry": "Au (∥ b)", "relative_intensity": 0, "raman_active": false, "kinetic_energy": "O 82%, Mo 17%", "motion": "stretches Mo–O antisymmetrically"}, {"frequency_cm-1": 667, "symmetry": "Bg", "relative_intensity": null, "raman_active": true, "kinetic_energy": "O 99%", "motion": "stretches Mo–O antisymmetrically"}, {"frequency_cm-1": 780, "symmetry": "Bg", "relative_intensity": null, "raman_active": true, "kinetic_energy": "O 100%", "motion": "stretches Mo–O symmetrically"}, {"frequency_cm-1": 785, "symmetry": "Ag", "relative_intensity": null, "raman_active": true, "kinetic_energy": "O 100%", "motion": "stretches Mo–O symmetrically"}]}, "ground_state": {"method": "r²SCAN", "program": "dft", "energy_above_hull_meV_per_atom": 0, "magnetic_order": "none"}, "notes_on_the_results": {"notes": ["The second strongest line, at 537 cm⁻¹, is 94% as strong as the strongest, so a small error could make them change places.", "The Born charges, as means over directions and each element's atoms, are 2.50 for Sr, 3.10 for Ca, 7.23 for Mo and −2.55 for O."]}, "run_times": {"this_property": ["r²SCAN DFPT Γ-point phonons, permittivity and Born charges with their ground state (20 atoms, 60 k-points, 60-point k-mesh for the density and further k-points of its own for the field's response): 63 s on 16 vCPUs (AMD EPYC)."]}}